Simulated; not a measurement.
{"formula": "SrCa12Zn6", "space_group": "Im-3", "property": "optical response and colour of a metal", "method": {"name": "r²SCAN", "program": "dft", "known_error": "In our tests on 21 metals, its reflectance near 633 nm missed the measured one by 4 percentage points in the median, but by 19 to 28 in copper, TiN and AuAl₂, and in an earlier test by 38 in VN."}, "notes": ["The spectrum is that of independent particles, without local fields or spin–orbit coupling. The free electrons' damping isn't calculated, but taken as 0.1 eV. The transitions between bands are smeared by 0.1 eV, and their lifetimes, which would smooth peaks and dips, are left out.", "A reflectance is a flat surface's at normal incidence, and the colour is that of its mirror reflection in daylight. They and ε are means over polarisations. The film is free-standing and has that mean ε, and the sunlight is AM1.5G. The sphere is far smaller than the wavelength, and a value for a range is a mean over photon energy.", "The lowest plasmon is taken as the first energy at which ε₁ rises through zero with an ε₂ under 2, or under 5 if that zero is sharp. The strongest peak of energy loss can lie far higher. Over 8 eV ε₁ often grazes zero, so the plasmon can be many eV wide, and another zero could have counted. Its energy hasn't been tested against measurement."], "values": {"unscreened_plasma_energy_of_free_electrons_eV": 2.17, "lowest_plasmon_eV": 9.31, "interband_onset_eV": null, "reflectance_percent": {"450 nm": 71, "550 nm": 70, "633 nm": 74, "650 nm": 75}, "permittivity_at_633_nm": {"ε1": -9.5, "ε2": 6.0}, "interband_ε2": {"0.5 eV": 106, "0.75 eV": 51, "1 eV": 30, "1.25 eV": 17, "1.5 eV": 11, "2 eV": 5.8, "3 eV": 1.9, "5 eV": 3.4}, "plasmonic_quality_−ε1/ε2_at_633_nm": 1.6, "colour_CIELAB": {"L*": 87, "a*": 1, "b*": 0, "C*": 2}, "sunlight_absorbed_by_an_opaque_piece_percent": 25, "daylight_through_a_10_nm_film_percent": 53, "absorption_of_a_small_sphere_in_water_um2_per_um3": {"400 to 700 nm": 64, "700 to 1350 nm": 4.4}, "mean_interband_ε2_from_800_to_2500_nm": 36}, "structure": {"cell": {"a": 10.858}, "sites": [["Sr", "2a", 0, 0, 0], ["Ca", "24g", 0, 0.1912, 0.306], ["Zn", "12e", 0.1129, 0, 0.5]], "relaxed_in": "r²SCAN", "starting_structure": "a calculated one from the Alexandria database"}, "ground_state": {"method": "r²SCAN", "program": "dft", "energy_above_hull_meV_per_atom": 54, "magnetic_order": "none"}, "notes_on_the_results": {"notes": ["The mean ε₁ first rises through zero at 4.16 eV, but with an ε₂ of 2.3 that is too damped to count as a plasmon. With such a loss a zero counts only if its width is under a fifth of its energy, and this one's width is more than that energy. The lowest zero that is sharp, or has little loss, is the plasmon at 9.31 eV.", "Up to 8 eV, the mean ε₂ of the transitions between bands has a local peak of 3.4 at 5.4 eV. It is already over 1 at 0.3 eV, the lowest energy that is looked at, so no onset is given. A clear window, in which it stays under 1 just above the plasmon, is looked for only where the plasmon lies under 5 eV.", "Between 0.5 and 5 eV, a small sphere of it in water absorbs with its most prominent peak at 3.09 eV, where its cross-section for each volume is 175 μm² per μm³ and ε is −3.1 + 1.8i. The sphere's plasmon needs ε₁ near −3.5 and a small ε₂."]}, "run_times": {"this_property": ["r²SCAN single point with independent-particle optics (19 atoms, 5×5×5 k-mesh, 337 bands, k·p interpolation between the k-points): 6.1 min on 4 vCPUs (Intel Xeon)."]}}